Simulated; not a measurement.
{"formula": "Cu3Si", "space_group": "Pmmn", "property": "vacancy", "of": {"defect": "Si vacancy", "ends_as": "Cu on Si's site, 4.5 Å from a vacancy of Cu", "charge": 0}, "method": {"name": "r²SCAN supercell, relaxed in a fixed cell", "program": "dft", "known_error": "In 25 pure metals the vacancy's energy was 0.3 eV from the measured one on average and up to 1.1 eV off; no alloy or metallic compound was checked, and of magnetic compounds only two oxides, whose O vacancies were 0.3 and 0.9 eV too high."}, "notes": ["It is in a supercell of 64 atoms that repeats every 9.6 Å."], "caution": "Some of these results are doubtful; see the notes after them.", "structure": {"origin_choice": 2, "cell": {"a": 4.083, "b": 5.134, "c": 4.44}, "sites": [["Cu", "2a", 0.25, 0.25, 0.1528], ["Cu", "4e", 0.25, 0.0008, 0.666], ["Si", "2b", 0.25, 0.75, 0.1816]], "relaxed_in": "r²SCAN", "starting_structure": "a calculated one from the Alexandria database"}, "values": {"formation_energy_with_its_atom_put_in_its_element_eV": 0.88, "the_same_with_no_atom_moved_eV": 1.36, "element_as": "Si (space group Fd-3m)", "change_of_net_moment_muB": 0.0}, "ground_state": {"method": "r²SCAN", "program": "dft", "energy_above_hull_meV_per_atom": 12, "magnetic_order": "none"}, "notes_on_the_results": {"notes": ["Relaxing moves the nearest atoms: 12 Cu by 0.02 Å outwards on average. One Cu atom moves into the empty site and leaves its own, so the defect is an antisite, 4.5 Å from a vacancy of Cu. The distances that shorten by 0.4 Å or more, to under 3.6 Å, are 4 Cu–Cu from 4.42 to 2.52 Å, 2 Cu–Cu from 6.26 to 2.54 Å, 2 Cu–Cu from 6.78 to 2.57 Å, 2 Cu–Cu from 5.13 to 2.58 Å and 2 Cu–Si from 6.76 to 3.60 Å.", "A learned potential (PET-OMat) gave DFT its first guess, and found no other low minimum by pushing the atoms around this vacancy. The potential also relaxed nearby atoms of other elements into the empty site. Only its lowest result was a further starting structure for DFT, with one Cu moved in from 4.5 Å away, though the nearest Cu lies at 2.5 Å. That led to the lowest form. A form with the site still empty could persist behind a barrier, which wasn't calculated. Such a search can miss a still lower form. Also relaxed: the same site from its first guess, 0.33 eV higher (its largest move is Si's 0.09 Å).", "The crystal lies above a mixture that has elemental Si, so Si's chemical potential in it may be above the element's, which would raise the energy by as much."]}, "run_times": {"this_property": ["The learned potential PET-OMat, relaxations of a supercell with a vacancy (63 atoms, 1 defect position): 31 s on 16 vCPUs (AMD EPYC).", "r²SCAN relaxation in a fixed cell, 3 runs (3×3×3 k-mesh, 4 steps): from 72 s to 4.4 min (both of those: 63 atoms) on 16 vCPUs, summing to 8.1 min.", "r²SCAN single point, 6 runs: from 15 s (8 atoms, 1,728 k-points) to 5.5 min (63 atoms, 6×6×6 k-mesh) on 16 vCPUs, summing to 15 min.", "r²SCAN single point, 3 runs: from 12 s (8 atoms, 216 k-points) to 19 min (63 atoms, 3×3×3 k-mesh, spin-polarised) on 4 vCPUs, summing to 24 min.", "Together these used 7.8 vCPU-hours.", "Its runs, timed or not, include those on the perfect crystal, but not any shared ones behind its element's energy.", "Besides those, the learned potential PET-OMat, relaxations with an atom of another element moved into the empty site: 5 min on 16 vCPUs (AMD EPYC), for 64 vacancies at once."]}}